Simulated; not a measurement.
{"film": "amorphous Ga₂O₃", "defect": "one added H", "method": "Plane-wave PAW DFT in VASP 6.6.1, with the potentials In_d, Ga_d_GW, Zn, O and H, at 450 eV, in a periodic amorphous cell of about 72 metal atoms, made self-consistent at the one k-point (¼, ¼, ¼). Each run begins with a rough one in PBEsol, which in a charged cell gives a BRMIX warning, as it starts from neutral atoms. Every run is a single point at a structure that r²SCAN relaxed in our DFT code, in a cell that a learned potential had quenched. A defect's structure is a minimum from a search about one site. It needn't be the lowest there, nor its charge the stable one. The cell has one defect for about 100 O, and a uniform background cancels any charge. Its O are matched to the perfect film's by the least movement, which also names any vacant site, and a distance from the defect is from the nearest of that site and its H. r²SCAN and LAK are meta-GGAs, and HSE06 is a screened hybrid. A shift is a core electron's binding energy, as XPS sees it, less its element's mean in the perfect cell. An initial-state shift has no hole, and is that of the depth of r²SCAN's 1s level, for the metals too. A shift with the hole comes from the cost in total energy of taking an electron from one atom's O 1s, In 3d, Ga 2p or Zn 2p shell and out of the cell, while the valence electrons relax, without spin, and the atoms and the other core electrons are held. That cost less the 1s level's depth is set against its mean over eight O, or two atoms of that metal, drawn at random from the perfect cell, and the difference is added to the initial-state shift. A defect's cell is aligned with the perfect one on the levels of the half of the atoms that lie furthest from the defect. The atoms described are any hydroxyl's O, the nearest metal to any H on metal and, where electrons are trapped, the nearby metal or pair of metals whose spheres gain most s electrons in r²SCAN. Beside an H, those must also match the metals that hold the electrons in our DFT code. If that leaves no O or no metal, the most changed one is added, which is that within 4 Å whose 1s level the defect moves most, up or down. In, Ga and Zn count as bonded to O within 2.65, 2.35 and 2.5 Å, and to H within 2.45, 2.2 and 2.25, and H to O within 1.3.", "film's_making": "The film is modelled by 8 cubic, periodic and stoichiometric cells of 180 atoms, with no surface and no hydrogen of their own. A learned potential cooled each from a melt, at 10 K/ps from 1,900 to 700 K, at no pressure. r²SCAN relaxed the cells to zero pressure, though a cube keeps a shear stress of about 1 GPa, and aged them: it put a vacancy (neutral, and +2) or a proton at each O, or a hydride beside each metal atom, relaxed, undid that and relaxed again, and kept any form that was over 0.04 eV lower with no O–O or metal–metal bond. A wider search can still find lower ones. A sputtered or ALD film isn't made so, and its structure may differ.", "known_errors": "An initial-state shift can have the wrong sign beside a defect: in our first 450 or so defects, r²SCAN's hole added 0.4 to 1.0 eV at a hydroxyl, and took 0.3 to 1.0 eV from a metal with trapped electrons, 0.2 ± 0.1 from a hydride's metal and 0.1 ± 0.2 from an O beside a vacancy. Beside a charged defect that was alone, with no free carriers, the shifts would be roughly 0.2 eV higher for each positive charge and lower for each negative one, which can be 100% of them, and that isn't added. The few drawn atoms leave the zero of the shifts with a hole unsure by about 0.04 eV, or 8% of a shift of 0.5 eV. In five defects' cells, a cutoff of 600 eV or four k-points moved r²SCAN's shifts by at most 0.01 eV, or 2% of their mean size. Between gases, such shifts were within about 5% of those of PySCF with all electrons, though each metal had only two or three gases. No larger cell was tried, and no second code has repeated a film.", "lab_check": "Against hydroxyls' measured O 1s shifts in eight crystalline hydroxides and oxyhydroxides, r²SCAN's were 14% (0.16 eV) off on average, mostly too small, which passes our bar of 25%. LAK's and HSE06's were 12% off. In amorphous InGaZnO₄, ZnGa₂O₄ and ZnAl₂O₄, seven separations of O 1s from a metal's line, less the same in that metal's own oxide, were 92% (0.23 eV) off in r²SCAN, which misses that bar, though the sources themselves scatter by 0.1 to 0.3 eV. The shifts of metal–metal bonds in GaSe and InSe had the right sign and were 33% too small, but are too few for a test. No shift at a vacancy or a hydride was checked.", "series": "XPS shifts: added H atoms in amorphous Ga₂O₃", "cell": {"name": "cell 6, site 102", "atoms_with_no_defect": "Ga72 O108", "side_Å": 12.91, "film's_density_g/cm³": 5.26}, "charge": "−1", "hydrogen_is": "H on metal", "atoms_within_4_Å_of_the_defect_or_described_below,_by_their_numbers_in_this_cell,_xyz_in_Å": "H 180: 0.00 0.00 0.00; Ga 51: 0.72 -1.21 0.50; O 109: -1.49 1.44 0.16; Ga 4: -0.28 2.17 -1.17; O 112: 0.39 0.97 -2.48; O 178: 1.32 2.42 -0.18; Ga 41: -2.84 0.10 -0.12; O 92: -0.30 -2.65 1.09; O 130: 2.72 0.05 -1.03; O 172: 0.03 1.69 2.37; O 175: 2.00 -1.01 1.94; O 176: 1.58 -2.50 -0.50; O 132: -1.66 -0.68 2.63; Ga 1: -1.92 1.29 2.25; O 139: -2.83 -1.70 0.36; Ga 16: 2.00 -0.10 -2.70; O 142: -2.81 0.01 -1.97; Ga 21: 0.75 3.09 1.46; Ga 13: -1.92 -2.30 1.87; Ga 20: 3.04 1.77 -0.44; Ga 46: 3.29 -1.95 -0.69; O 123: -3.62 0.83 1.40; O 104: -1.68 2.89 -2.17", "about_this_form": ["This form came from a search for H on metal, which usually isn't the lowest at this charge: in r²SCAN a hydroxyl beside a metal–metal bond is often lower."], "atoms": [{"line": "O 1s of atom 123", "is": "the most changed O within 4 Å", "neighbours_(and_how_many_O_each_metal_has)": "Ga at 1.82 Å (4 O), Ga at 1.86 Å (4 O), Ga at 1.95 Å (6 O)", "from_the_defect_Å": 3.97, "in_the_perfect_film": "Ga at 1.88 Å (4 O), Ga at 1.92 Å (5 O), Ga at 1.92 Å (5 O)", "moved_from_there_Å": 0.63, "initial-state_shift_in_r²SCAN_eV": -0.57, "of_which_the_change_from_the_perfect_film_eV": -0.8, "shift_with_the_hole_eV": {"r²SCAN": -0.56, "LAK": -0.57, "HSE06": -0.56}}, {"line": "Ga 2p of atom 51", "is": "the nearest metal to an H on metal", "neighbours": "O at 1.85, 1.86 and 1.94 Å; H at 1.49 Å; nearest metal Ga at 2.91 Å", "from_the_defect_Å": 1.49, "in_the_perfect_film": "O at 1.79, 1.88, 1.92 and 1.93 Å; nearest metal Ga at 2.94 Å", "moved_from_there_Å": 0.34, "initial-state_shift_in_r²SCAN_eV": -0.4, "of_which_the_change_from_the_perfect_film_eV": -0.55, "shift_with_the_hole_eV": {"r²SCAN": -0.45, "LAK": -0.45, "HSE06": -0.48}}], "other_atoms_within_4_Å": {"columns": "the atom (and its neighbours), its distance from the defect in Å, its initial-state shift in r²SCAN, and the change in that from the perfect film, in eV", "rows": ["O 109 (Ga3, was Ga2) 2.08 -0.82 -0.36", "Ga 4 (5 O, was 4 O) 2.49 -0.09 -0.30", "O 112 (Ga3) 2.69 -0.10 -0.23", "O 178 (Ga3) 2.76 0.15 -0.24", "Ga 41 (4 O) 2.85 -0.17 0.02", "O 92 (Ga3, was Ga4) 2.88 -0.42 -0.61", "O 130 (Ga3) 2.91 -0.03 -0.50", "O 172 (Ga3) 2.91 -0.45 -0.52", "O 175 (Ga3) 2.96 0.45 0.04", "O 176 (Ga3) 3.00 -0.48 -0.64", "O 132 (Ga3) 3.18 -0.67 -0.39", "Ga 1 (6 O, was 5 O) 3.22 -0.64 -0.49", "O 139 (Ga3) 3.32 -0.17 -0.31", "Ga 16 (5 O) 3.36 0.07 -0.14", "O 142 (Ga3) 3.43 0.02 -0.01", "Ga 21 (4 O) 3.50 -0.23 -0.22", "Ga 13 (4 O) 3.53 -0.53 -0.42", "Ga 20 (4 O) 3.55 0.23 -0.20", "Ga 46 (5 O) 3.89 0.12 -0.33", "O 104 (Ga3) 3.99 -0.56 -0.67"]}, "initial-state_shifts_in_r²SCAN_of_the_cell's_108_O": {"mean_change_from_the_perfect_film_of_the_13_within_4_Å_eV": -0.4, "greatest_eV": {"here": 0.99, "at_the_same_sites_in_the_perfect_film": 1.18}, "number_over_+0.8_eV": {"here": 3, "at_the_same_sites_in_the_perfect_film": 2}}, "rough_addition_to_the_shifts_beside_the_defect_if_it_were_alone,_with_no_background_or_free_carriers,_as_a_point_charge_in_the_film's_calculated_static_permittivity_eV": -0.23, "mean_seconds_for_one_hole_on_16_vCPUs,_with_the_last_two_starting_from_r²SCAN's_orbitals": {"the start in PBEsol": 238, "r²SCAN": 359, "LAK": 372, "HSE06": 2392}, "run_times": ["r²SCAN ground state, with core levels and field gradients, in VASP, 2 runs (180 to 181 atoms): 455 to 647 s each on 16 vCPUs (AMD EPYC, Intel Xeon).", "single points with a core hole in r²SCAN, then LAK, then HSE06, in VASP, 2 runs (181 atoms): 3,301 to 3,424 s each on 16 vCPUs (AMD EPYC, Intel Xeon).", "LAK ground state, with core levels and field gradients, in VASP (181 atoms): 604 s on 16 vCPUs (Intel Xeon).", "HSE06 ground state, with core levels and field gradients, in VASP (181 atoms): 2,441 s on 16 vCPUs (AMD EPYC)."]}